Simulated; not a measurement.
{"formula": "K3Na2LiTeO6", "space_group": "Cc", "property": "second-order optical susceptibility", "method": {"name": "r²SCAN perturbation theory to third order, for the electrons at low frequency with the ions held", "program": "The DFT code, with our own scripts for the figures over directions", "known_error": "In our tests on 17 crystals with gaps over 1.5 eV in r²SCAN, a main entry was typically 15% from the one measured with infrared light and at worst 3 times it, in NaNO₂, and small entries were far rougher."}, "notes": ["The response has local fields but no excitons, and keeps r²SCAN's own gap, which is about 3.1 eV on its k-mesh, though a mesh can miss the band edges.", "d is half of χ⁽²⁾, in Voigt's notation with x along a, y along b and z normal to both. Symmetry, and Kleinman's at low frequency, gives the entries that aren't listed, and all change sign in the inverted crystal.", "A powder's d is Kurtz and Perry's root mean square over orientations, which ignores phase matching. The largest d is a size, without its sign.", "Miller's ratio is the powder's d over the cube of the mean linear susceptibility.", "The values leave out spin–orbit coupling.", "The remaining notes are on the crystal's structure and ground state.", "The gap in r²SCAN is typically 20 to 30% too narrow, by our tests."], "structure": {"cell": {"a": 9.238, "b": 11.909, "c": 6.761, "beta": 93.7}, "sites": [["K", "4a", 0, 0.0167, 0], ["K", "4a", 0.1476, 0.4598, 0.5343], ["K", "4a", 0.3294, 0.0485, 0.3464], ["Na", "4a", 0.0476, 0.2709, 0.8826], ["Na", "4a", 0.2443, 0.2854, 0.1854], ["Li", "4a", 0.1368, 0.2196, 0.5323], ["Te", "4a", 0.3892, 0.2426, 0.781], ["O", "4a", 0.0025, 0.3799, 0.1805], ["O", "4a", 0.0637, 0.1627, 0.2823], ["O", "4a", 0.2136, 0.1473, 0.7699], ["O", "4a", 0.2771, 0.3673, 0.878], ["O", "4a", 0.3323, 0.2874, 0.507], ["O", "4a", 0.4469, 0.1996, 0.0552]], "relaxed_in": "r²SCAN", "starting_structure": "a measured one from the Crystallography Open Database"}, "values": {"powder_d_pm_per_V": 0.32, "largest_d_with_pump_and_harmonic_polarised_alike_pm_per_V": 0.64, "light_polarised_for_that_d": "at θ = 81° from z and φ = 180° from x", "d_pm_per_V": {"d11": 0.63, "d13": 0.18, "d33": -0.1, "d31": -0.04, "d12": -0.02, "d32": 0.01}, "refractive_indices_for_light_polarised": {"at θ = 38° from z and φ = 180° from x": 1.654, "at θ = 52° from z and φ = 0° from x": 1.674, "along b": 1.687}, "miller_ratio_pm_per_V": 0.055}, "ground_state": {"method": "r²SCAN", "program": "dft", "energy_above_hull_meV_per_atom": 0, "magnetic_order": "none"}, "run_times": {"this_property": ["r²SCAN DFPT Raman tensors and χ⁽²⁾ with their ground state (26 atoms, 12 k-points, 4×4×4 k-mesh for the density and further k-points of its own for the field's response): 2.0 min on 16 vCPUs (Intel Xeon)."]}}